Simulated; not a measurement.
{"material": "C2/m Ni₃Sn₄(100) on Im-3m Mo(110)", "family": "joints between two conductors", "design": {"substrate": "Mo", "film": "Ni3Sn4", "fit": 1}, "method": "One abrupt interface between two stoichiometric slabs in vacuum, at 0 K, with the film strained to the substrate. Indices are on the axes of each space group's standard setting. Each crystal was relaxed beforehand in r²SCAN+rVV10 in VASP. The learned potential PET-MAD ranked its faces and endings, and with D3 chose the arrangement, and but for magnetic metals and some other magnets set the film's thinning and inner displacements and each slab's far face, which DFT holds as they are. r²SCAN+rVV10 in our DFT code (PAW, 480 eV, dipole correction) relaxed up to 6 Å on each side of the interface, and the same atoms of each slab alone, for up to three pairs of endings. The values are those of the pair with the highest work of separation less the cost of its two cuts, which is the potential's less what the bare slabs gain in DFT.", "check_against_measurements": {"summary": "The works were compared with published values for 30 pairs. The 6 pairs of solid elements, whose values rest on estimated surface energies, were 0.27 J/m² off (root mean square), but the 24 of a metal on a carbide, nitride or boride, mostly measured as liquid drops and then raised by 28% (the median by which the solid metals' calculated surface energies exceed their liquids' measured surface tensions), were 1.3 J/m² too high on average, and their differences hardly beat predicting none (1.15 against 1.26 J/m²). The work functions of 41 faces, nearly all of elements, were 0.31 eV off, and 0.11 eV too low on average. Works between other compounds, and the distance, are unchecked. About a fifth of the library was added after this comparison: most of its magnets, ordered alloys and semimetals, every crystal of over 24 atoms, and those with Pr, Nd or a noble gas.", "properties": {"work of separation": {"bar": "missed, with an error in a change of 1.18 J/m², against a bar of 0.45 and 1.44 for predicting no change", "least_change_taken_as_resolved": "1.45 J/m²"}, "contact potential": {"bar": "missed, with an error in a change of 0.41 eV, against a bar of 0.30 and 0.82 for predicting no change", "least_change_taken_as_resolved": "0.45 eV"}}}, "warnings": ["Nothing tests how far the two crystals would react in time, or whether this interface could be grown. Other faces, endings or oxygen contents can give very different values."], "caution": "Some of these results are doubtful; see the notes after them.", "substrate": {"formula": "Mo", "space_group": "Im-3m", "lattice_lengths_A": [3.149, 3.149, 3.149], "face": "(110)", "cells_in_the_ending": 1, "outer_planes_before_relaxing": "Mo, Mo at 2.2 Å", "bare_work_function_eV": 4.68}, "film": {"formula": "Ni3Sn4", "space_group": "C2/m", "lattice_lengths_A": [12.135, 4.041, 5.201], "face": "(100)", "cells_in_the_ending": 1, "outer_planes_before_relaxing": "Ni, Sn at 0.8 Å, Sn at 2.0 Å, Ni at 2.5 Å", "on_the_relaxed_bare_face": "each element's outermost atom lies at a depth of 0.0 Å for Ni and 0.1 Å for Sn", "note": "The lattice lengths are the unstrained crystal's, and the bare levels the strained film's.", "bare_work_function_eV": 4.53}, "fit": "3 cells of Ni₃Sn₄(100) on 9 of Mo(110), with [001] along [1-13], in 63.1 Å² and 96 atoms; the film is strained by +2.1% and −1.9% in the plane and +0.1% along its normal", "values": {"work_of_separation_J_per_m2": 3.38, "shortest_distance_across_A": 2.39, "contact_potential_eV": -0.16}, "standard_errors": {}, "definitions": {"work_of_separation_J_per_m2": "The energy to part the interface into two relaxed slabs, with the film still strained.", "shortest_distance_across_A": "The shortest distance between an atom of the substrate and one of the film.", "contact_potential_eV": "The film's work function less the substrate's, on the bare faces that join."}, "search": ["the learned potential PET-MAD, with D3's dispersion, relaxed 30 placings of 3 pairs of endings, and has a work of separation of 3.55 J/m² for this one", "Ni₃Sn₄ ends, before relaxing and in one cell of its face, in Ni, Sn at 0.8 Å, Sn at 2.0 Å, Ni at 2.5 Å"], "other_endings": ["in the same DFT with Ni₃Sn₄ ending in Sn, Ni at 0.5 Å, Ni at 1.3 Å, Sn at 1.8 Å, which ranks 0.23 J/m² behind: contact potential −0.31 eV and work of separation 3.05 J/m², with a bare work function of 4.37 eV for Ni₃Sn₄ and Ni–Mo nearest across (its joined cell's furthest atom, of Ni, moved 1.41 Å; less sure, for a rearranged joined cell)", "in the same DFT with Ni₃Sn₄ ending in Sn, Ni at 0.8 Å, Sn at 1.7 Å, Sn at 2.9 Å, which ranks 0.59 J/m² behind: contact potential −0.29 eV and work of separation 2.70 J/m², with a bare work function of 4.39 eV for Ni₃Sn₄ and Ni–Mo nearest across (its joined cell's furthest atom, of Sn, moved 0.62 Å)"], "bonding": "shortest distance across 2.39 Å (Ni–Mo, the film's atom first); contacts within 1.17 times their covalent radii and 0.7 Å of both atoms' shortest: Ni–Mo 17.4 per nm² at 2.39–2.97 Å, Sn–Mo 12.7 per nm² at 2.73–3.39 Å", "structure": {"cell_A": [[0.909, 5.142, 0.0], [-11.817, 2.571, 0.0], [0.0, 0.0, 38.4]], "symbols": "Mo Mo Mo Mo Mo Mo Mo Mo Mo Mo Mo Mo Mo Mo Mo Mo Mo Mo Mo Mo Mo Mo Mo Mo Mo Mo Mo Mo Mo Mo Mo Mo Mo Mo Mo Mo Mo Mo Mo Mo Mo Mo Mo Mo Mo Mo Mo Mo Mo Mo Mo Mo Mo Mo Sn Sn Ni Ni Sn Sn Ni Sn Sn Ni Ni Sn Sn Ni Sn Sn Ni Ni Sn Sn Ni Sn Sn Ni Ni Sn Sn Ni Sn Sn Ni Ni Sn Sn Ni Sn Sn Ni Ni Sn Sn Ni", "substrate_atoms": 54, "positions_from_the_learned_potential_A": [[-8.18, 3.86, 7.61], [-9.09, 2.57, 9.73], [-8.18, 3.86, 11.95], [-9.09, 2.57, 14.16], [-8.14, 3.84, 16.4], [-9.12, 2.5, 18.6], [-9.09, 6.43, 7.61], [-10.0, 5.14, 9.73], [-9.09, 6.43, 11.95], [-9.99, 5.13, 14.16], [-9.09, 6.42, 16.36], [-9.97, 5.11, 18.42], [-5.45, 3.86, 7.61], [-6.36, 2.57, 9.73], [-5.45, 3.86, 11.95], [-6.36, 2.57, 14.17], [-5.43, 3.85, 16.45], [-6.35, 2.57, 18.64], [-6.36, 6.43, 7.61], [-7.27, 5.14, 9.73], [-6.36, 6.43, 11.95], [-7.26, 5.14, 14.17], [-6.35, 6.45, 16.4], [-7.24, 5.2, 18.55], [-2.73, 3.86, 7.61], [-3.64, 2.57, 9.73], [-2.73, 3.86, 11.95], [-3.64, 2.58, 14.18], [-2.75, 3.86, 16.4], [-3.62, 2.61, 18.77], [-4.55, 1.29, 7.61], [-4.54, 5.14, 9.73], [-4.54, 1.29, 11.95], [-4.54, 5.15, 14.17], [-4.54, 1.32, 16.42], [-4.5, 5.24, 18.54], [-10.91, 3.86, 7.61], [0.91, 5.14, 9.73], [-10.91, 3.86, 11.95], [0.9, 5.14, 14.17], [-10.91, 3.81, 16.4], [0.9, 5.09, 18.64], [-0.0, 3.86, 7.61], [-0.91, 2.57, 9.73], [-0.0, 3.86, 11.95], [-0.91, 2.57, 14.17], [-0.01, 3.86, 16.38], [-0.93, 2.55, 18.49], [-1.82, 1.29, 7.61], [-1.82, 5.14, 9.73], [-1.82, 1.29, 11.95], [-1.83, 5.14, 14.16], [-1.84, 1.28, 16.42], [-1.85, 5.15, 18.55], [-5.48, 3.76, 30.79], [-3.92, 1.14, 29.86], [-3.44, 3.76, 29.07], [-5.69, 2.69, 28.34], [-5.2, 5.29, 27.89], [-3.64, 2.52, 26.73], [-5.88, 1.61, 25.85], [-7.17, 5.8, 25.04], [-5.57, 3.1, 23.88], [-5.09, 5.71, 23.16], [-7.39, 4.66, 22.68], [-4.26, 1.27, 21.32], [-5.58, 4.29, 20.87], [-1.78, 1.16, 20.54], [-9.42, 4.62, 30.79], [-7.85, 2.0, 29.86], [-7.38, 4.62, 29.07], [-9.62, 3.54, 28.34], [-9.14, 6.15, 27.89], [-7.58, 3.38, 26.73], [-9.82, 2.47, 25.85], [0.62, 4.07, 25.08], [-9.53, 3.99, 23.89], [-9.08, 6.57, 23.43], [0.47, 2.91, 22.72], [-7.77, 2.07, 22.07], [-9.27, 6.01, 20.92], [-8.14, 3.8, 20.37], [-1.54, 2.91, 30.79], [0.02, 0.29, 29.86], [0.5, 2.9, 29.07], [-1.75, 1.83, 28.34], [-1.26, 4.43, 27.89], [0.29, 1.67, 26.73], [-1.94, 0.75, 25.85], [-3.3, 4.98, 24.95], [-1.9, 2.24, 23.8], [-1.29, 4.79, 23.33], [-3.54, 3.77, 22.47], [0.0, 0.38, 22.29], [-1.37, 3.72, 20.96], [-11.16, 4.35, 20.38]], "relaxed_positions_A": [[-8.18, 3.86, 7.61], [-9.09, 2.57, 9.73], [-8.18, 3.86, 11.95], [-9.09, 2.56, 14.18], [-8.16, 3.85, 16.41], [-9.15, 2.53, 18.62], [-9.09, 6.43, 7.61], [-10.0, 5.14, 9.73], [-9.09, 6.43, 11.95], [-9.99, 5.14, 14.17], [-9.09, 6.43, 16.37], [-9.97, 5.15, 18.48], [-5.45, 3.86, 7.61], [-6.36, 2.57, 9.73], [-5.45, 3.86, 11.95], [-6.36, 2.57, 14.18], [-5.44, 3.86, 16.44], [-6.35, 2.57, 18.62], [-6.36, 6.43, 7.61], [-7.27, 5.14, 9.73], [-6.36, 6.43, 11.95], [-7.26, 5.13, 14.18], [-6.35, 6.45, 16.41], [-7.24, 5.21, 18.57], [-2.73, 3.86, 7.61], [-3.64, 2.57, 9.73], [-2.73, 3.86, 11.95], [-3.64, 2.57, 14.19], [-2.74, 3.84, 16.39], [-3.64, 2.55, 18.74], [-4.55, 1.29, 7.61], [-4.54, 5.14, 9.73], [-4.54, 1.29, 11.95], [-4.55, 5.14, 14.18], [-4.53, 1.31, 16.41], [-4.52, 5.18, 18.55], [-10.91, 3.86, 7.61], [0.91, 5.14, 9.73], [-10.91, 3.86, 11.95], [0.9, 5.14, 14.18], [-10.91, 3.83, 16.4], [0.9, 5.09, 18.62], [-0.0, 3.86, 7.61], [-0.91, 2.57, 9.73], [0.0, 3.86, 11.95], [-0.91, 2.57, 14.18], [-0.0, 3.85, 16.37], [-0.93, 2.54, 18.52], [-1.82, 1.29, 7.61], [-1.82, 5.14, 9.73], [-1.82, 1.29, 11.95], [-1.82, 5.14, 14.17], [-1.84, 1.27, 16.42], [-1.84, 5.11, 18.55], [-5.51, 3.78, 30.87], [-3.94, 1.16, 29.94], [-3.46, 3.77, 29.15], [-5.71, 2.7, 28.42], [-5.22, 5.3, 27.98], [-3.67, 2.54, 26.81], [-5.91, 1.62, 25.93], [-7.21, 5.8, 25.12], [-5.62, 3.14, 23.94], [-5.13, 5.76, 23.29], [-7.42, 4.71, 22.72], [-4.19, 1.32, 21.48], [-5.57, 4.35, 20.93], [-1.78, 1.12, 20.54], [-9.45, 4.63, 30.87], [-7.88, 2.01, 29.94], [-7.4, 4.63, 29.15], [-9.65, 3.56, 28.42], [-9.16, 6.16, 27.98], [-7.61, 3.4, 26.81], [-9.85, 2.48, 25.93], [0.59, 4.06, 25.15], [-9.56, 4.01, 23.96], [-9.12, 6.59, 23.52], [0.43, 2.93, 22.78], [-7.81, 2.11, 22.14], [-9.3, 5.97, 21.02], [-8.12, 3.8, 20.37], [-1.57, 2.92, 30.87], [-0.0, 0.3, 29.94], [0.48, 2.92, 29.15], [-1.77, 1.84, 28.42], [-1.29, 4.45, 27.98], [0.27, 1.68, 26.81], [-1.97, 0.77, 25.93], [-3.32, 5.0, 25.03], [-1.92, 2.27, 23.86], [-1.31, 4.81, 23.42], [-3.56, 3.84, 22.56], [-0.03, 0.39, 22.34], [-1.41, 3.7, 21.02], [-11.16, 4.28, 20.39]], "largest_force_eV_per_A": 0.072}, "notes_on_the_results": {"warnings": ["The joined cell has rearranged, moving an atom of Ni in Ni₃Sn₄ by 2.5 Å, and another search could end elsewhere.", "Alone, the slab of Ni₃Sn₄ has rearranged, moving an atom of Ni by 2.5 Å. Its bare levels are that slab's, and the work is measured against it."]}, "run_times": ["structure search with the learned potential PET-MAD and D3 (96 atoms): 245 s on 16 vCPUs (AMD EPYC).", "r²SCAN+rVV10 relaxation of a slab in our DFT code, 7 runs (42 to 96 atoms): 30 to 580 s each on 16 vCPUs (AMD EPYC, Intel Xeon).", "r²SCAN+rVV10 single point of a slab in our DFT code, 7 runs (42 to 96 atoms): 25 to 369 s each on 16 vCPUs (AMD EPYC, Intel Xeon)."]}